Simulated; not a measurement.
{"formula": "La3RhIrPdSn3", "space_group": "P-6", "property": "Mössbauer parameters", "of": {"nucleus": "193Ir"}, "method": {"name": "r²SCAN", "program": "dft", "known_error": "These runs use's own PAW data, which differ from the ground state's."}, "notes": ["Spin–orbit coupling is left out, which can move the gradients at and beside Ir and Sn. In our tests it moved some heavy elements' by next to nothing, and Bi's in Bi₂Se₃ by over half."], "structure": {"cell": {"a": 7.6, "c": 4.21}, "sites": [["La", "3j", 0.0097, 0.4207, 0], ["Rh", "1a", 0, 0, 0], ["Ir", "1d", "1/3", "2/3", 0.5], ["Pd", "1f", "2/3", "1/3", 0.5], ["Sn", "3k", 0.0002, 0.7562, 0.5]], "relaxed_in": "r²SCAN", "starting_structure": "a calculated one from the Open Quantum Materials Database"}, "values": {"sites": {"Ir": {"isomer_shift_mm_per_s": 1.16, "quadrupole_splitting_mm_per_s": 7.26, "Vzz_1e21_V_per_m2": 47.1, "asymmetry": 0, "Vzz_axis": "along c"}}}, "ground_state": {"method": "r²SCAN", "program": "dft", "energy_above_hull_meV_per_atom": 0, "magnetic_order": "none"}, "notes_on_the_results": {"notes": ["The parameters are for atoms at rest. Velocities are for the γ ray of 73 keV. The splitting has the sign of eQVzz, for the ground level's tabulated quadrupole moment Q of +751 mb (Stone, IAEA, INDC(NDS)-0833, 2021).", "By Löwdin's projections in the DFT code, Ir's d orbitals hold 8.13 electrons, and dxy + dx²−y² − (dxz + dyz)/2 − dz² is +0.02, with z along the axis of Vzz. These counts move charge from anions to cations, so they compare only between sites with like neighbours, and to about 0.03 electron. A positive imbalance makes Vzz more positive, but uneven p orbitals, which aren't counted, often outweigh it.", "The isomer shift is against Ir metal, from the density at the nucleus by a straight line that is fitted to the measured shifts of 7 sites. So few sites make the known error itself unsure, and five of them are complex ions, which we calculated in salts of our own choice."]}, "run_times": {"this_property": ["r²SCAN single point with electric field gradients (9 atoms, 2,420 k-points): 2.7 min on 4 vCPUs (Intel Xeon).", "r²SCAN single point with electric field gradients on a coarser k-mesh as a check (9 atoms, 1,125 k-points): 2.3 min on 4 vCPUs (Intel Xeon).", "r²SCAN single point (9 atoms, 588 k-points): 53 s on 4 vCPUs (AMD EPYC).", "Together these used 23 vCPU-minutes."]}}